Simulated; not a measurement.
{"material": "amorphous SiO₂/largely crystalline HfO₂ with an oxide layer of 75% Zr and 25% Ga", "family": "dipole layers between amorphous silica and largely crystalline hafnia", "design": {"dopant": "Ga", "codopant": "Zr", "share": 75}, "added_cations_1e14_per_cm2": {"Ga": 1.81, "Zr": 5.44}, "method": "Learned potentials made this structure. NEP89 quenched the two films, and PET-MAD relaxed them, and then, with every mass set to 25 u, melted the middle of the stack at 5000 K, held it at 3200 K for 4.5 ps, cooled it to 1400 K in 9 ps and then to 100 K, and relaxed it. r²SCAN at 500 eV (PAW, Γ point, dipole correction) then relaxed it for up to 12 steps, towards 0.12 eV/Å. Atoms tagged 0 stayed where the potentials put them, and those tagged 2 moved as one body. The undoped stacks' and crystalline oxides' values were calculated beforehand in the DFT code, with the same PAW files. A threshold shift is the vacuum step of a blank, which is the same stack with a layer of HfO₂, less this stack's.", "check_against_measurements": "This method missed its check: for six elements, differences between mean shifts were 0.32 V off, where 0.25 was allowed and predicting no change gives 0.44. That supports a large change's direction, and not its size. The other quantities are unchecked. No measured shift was compared for Ga. No measured shift was compared for Zr.", "limits": "There is no silicon channel, gate metal or fixed charge, and the layer was put at the interface by hand. The potentials have no explicit long-range electrostatics. PET-MAD's energies favour large dipoles more than r²SCAN's do, so it probably exaggerates differences between layers. The slab's free faces can set its gap. The melt's height is fixed by an assumed volume for each oxide, which the added thickness mostly repeats.", "note": "This is one small glass. Its step scatters from glass to glass by 0.6 to 1.2 V, depending on the layer, so only the mean of many is a prediction. A state's shares are as the DFT code divides it among the atoms, and another division would give other shares.", "zero_of_the_shifts": "The blank only adds HfO₂ to HfO₂, which should shift nothing, yet its vacuum step lies 0.26 ± 0.05 V from that of the stack with no layer, for an unknown cause. So the zero of these shifts is unsure by about that much, and those from the blank were mostly more negative than the measured ones. This layer's mean shift is negative from the blank and positive from the stack with no layer, so the calculation doesn't show which way it moves a threshold.", "threshold_shift_of_all_cells_V": {"mean": -0.152, "standard_error": 0.068, "cells": 128, "mean_from_the_stack_with_no_layer": 0.113}, "r2SCAN": {"vacuum_step_hafnia_less_silica_eV": 0.026, "slab_gap_eV": 3.11, "highest_filled_state_shares": {"O": 0.95, "Si": 0.0, "Hf": 0.05, "Zr": 0.0, "Ga": 0.0}, "lowest_empty_state_shares": {"O": 0.32, "Si": 0.03, "Hf": 0.03, "Zr": 0.62, "Ga": 0.0}, "threshold_shift_V": -0.822, "largest_force_left_eV_per_angstrom": 0.113, "dopants": {"Ga": {"effective_coordination_number": 3.98, "oxygen_bond_angstrom": 1.868, "share_of_its_oxygens_on_Si": 0.0, "share_of_its_oxygens_on_Hf": 0.57}, "Zr": {"effective_coordination_number": 4.73, "oxygen_bond_angstrom": 2.058, "share_of_its_oxygens_on_Si": 0.46, "share_of_its_oxygens_on_Hf": 0.46}}, "Si_O_Si_bridges": 41, "oxygens_on_one_Si": 14, "O_O_bonds": 0}, "structure_from_the_learned_potentials": {"cell_angstrom": [10.5, 10.5, 29.0], "elements": "O Si O O Si O O O Si O O O Si Si O O Si O O Si Si Si O O O O O O O Si Si O O Si O Si Si O Si O O O O O O O Si O O Si O Si O Si O Si O O O Si O O O Si O O Si Si O O O O O O Hf O O Hf O Hf O Hf O O Hf O O O O O O Hf O O Hf Hf O O Hf O Hf O O O O O O Hf Hf Hf O Hf O Hf Hf O Hf O O O O Hf O O O Hf Hf O O Hf O O O Hf O O Hf O O O Hf O O O O O Zr O O Ga O O Zr Zr Zr O O O O Zr O Zr O O O Ga O", "tags": "11101001111001111000000001101101110011010000100011111010011010010000101122212222121121212211212111112211211111222112112211221221122212111222122111111111111111111111111", "positions_angstrom": [[9.891, 6.216, 11.815], [9.225, 9.825, 12.214], [5.989, 6.194, 9.115], [5.727, 4.44, 7.314], [2.835, 8.126, 10.953], [9.86, 3.636, 5.914], [4.069, 10.345, 7.653], [7.738, 7.527, 10.445], [1.551, 4.067, 17.049], [6.865, 3.962, 9.777], [5.964, 7.865, 12.748], [3.89, 1.062, 5.311], [5.192, 7.603, 6.099], [5.863, 1.197, 10.959], [0.766, 4.859, 9.923], [3.264, 5.67, 9.06], [1.67, 6.019, 9.226], [2.062, 2.992, 5.663], [9.553, 6.292, 6.072], [6.739, 4.906, 8.472], [4.602, 10.347, 6.108], [10.162, 10.208, 6.54], [0.714, 2.523, 7.851], [4.682, 3.587, 5.226], [3.867, 2.398, 7.569], [9.871, 0.756, 12.621], [2.226, 1.418, 12.284], [0.279, 1.008, 5.743], [8.938, 2.324, 9.144], [8.459, 8.608, 9.45], [3.622, 2.554, 5.95], [1.647, 7.277, 10.264], [4.871, 1.86, 12.005], [6.182, 9.477, 12.65], [6.201, 0.14, 6.275], [4.479, 6.776, 8.942], [4.798, 6.712, 12.838], [0.639, 1.271, 10.23], [4.22, 1.172, 8.595], [3.126, 1.141, 9.746], [7.399, 4.626, 5.338], [4.439, 8.884, 5.401], [8.222, 4.952, 7.785], [5.248, 6.187, 5.304], [5.618, 1.409, 9.356], [1.017, 6.368, 7.78], [5.783, 4.693, 5.722], [9.318, 7.638, 8.408], [5.468, 5.595, 11.902], [10.423, 4.801, 11.313], [2.272, 9.619, 11.098], [2.054, 0.726, 10.849], [0.05, 4.652, 16.677], [8.778, 4.847, 6.239], [5.836, 10.083, 11.186], [7.301, 9.563, 6.778], [8.658, 9.953, 5.999], [0.683, 3.861, 12.346], [4.356, 6.255, 14.318], [10.303, 7.266, 7.164], [7.366, 1.826, 11.203], [10.142, 0.188, 8.094], [4.367, 7.405, 7.469], [8.04, 2.951, 10.297], [7.586, 9.566, 8.381], [0.325, 8.695, 6.51], [10.347, 1.604, 8.862], [0.586, 2.57, 6.235], [8.881, 4.104, 11.109], [6.732, 8.081, 6.376], [9.176, 9.595, 10.567], [4.177, 7.935, 10.039], [8.712, 9.504, 21.759], [5.213, 6.781, 21.958], [1.714, 8.256, 23.344], [4.86, 2.964, 14.661], [3.455, 1.86, 23.768], [10.46, 0.419, 22.238], [5.206, 4.252, 21.762], [10.46, 5.668, 22.245], [5.224, 10.175, 13.763], [5.215, 8.255, 23.349], [3.668, 5.454, 20.127], [1.903, 9.136, 14.868], [6.961, 0.417, 22.245], [6.345, 8.284, 16.348], [6.959, 1.857, 23.773], [6.981, 0.222, 20.194], [10.463, 9.551, 23.711], [1.711, 6.781, 21.956], [9.847, 2.676, 19.374], [8.602, 4.137, 19.712], [1.71, 1.532, 21.952], [2.97, 7.169, 16.627], [8.707, 3.004, 23.349], [1.939, 9.428, 19.654], [3.469, 0.258, 20.141], [10.013, 8.687, 13.029], [9.726, 6.93, 13.828], [6.883, 2.966, 19.492], [1.707, 3.003, 23.346], [6.966, 9.551, 23.721], [1.664, 10.398, 17.934], [10.339, 0.759, 16.162], [3.462, 7.111, 23.768], [1.958, 1.825, 14.64], [5.206, 6.124, 18.134], [5.232, 9.812, 19.612], [2.562, 7.271, 14.769], [5.338, 4.473, 19.525], [10.459, 1.856, 23.769], [3.461, 5.668, 22.243], [8.712, 6.782, 21.957], [1.882, 0.256, 15.953], [3.184, 6.638, 18.532], [8.71, 1.534, 21.956], [10.382, 6.274, 18.222], [1.307, 7.632, 18.954], [3.465, 9.554, 23.72], [10.464, 7.109, 23.772], [10.114, 5.563, 20.017], [8.493, 9.401, 19.585], [5.218, 9.502, 21.763], [5.211, 1.53, 21.959], [6.97, 5.497, 20.129], [8.714, 8.255, 23.346], [6.96, 5.667, 22.246], [3.756, 8.431, 19.255], [5.733, 0.414, 17.89], [3.46, 0.418, 22.242], [6.95, 4.3, 23.723], [1.717, 9.502, 21.759], [6.667, 5.293, 16.089], [5.207, 3.005, 23.348], [6.674, 8.385, 19.161], [0.0, 10.358, 19.948], [7.032, 6.966, 17.638], [8.701, 4.254, 21.765], [6.965, 7.107, 23.774], [1.707, 4.252, 21.762], [0.012, 1.232, 18.271], [10.453, 4.299, 23.719], [3.456, 4.302, 23.72], [3.881, 0.458, 15.694], [3.334, 7.479, 12.409], [9.368, 2.999, 14.573], [7.464, 5.934, 11.603], [1.752, 5.158, 18.271], [4.857, 3.552, 17.779], [8.766, 1.563, 15.645], [9.111, 6.626, 15.759], [2.724, 4.416, 15.993], [8.552, 4.629, 15.899], [0.436, 2.221, 13.391], [4.766, 4.398, 16.02], [9.013, 7.845, 18.387], [8.589, 0.384, 18.212], [1.443, 2.509, 17.45], [8.461, 5.295, 17.963], [5.788, 10.123, 15.944], [1.003, 6.277, 14.243], [3.939, 1.505, 13.775], [8.05, 2.723, 16.933], [8.004, 5.821, 13.454], [7.738, 9.748, 12.87], [7.137, 1.638, 18.254], [7.343, 0.538, 15.364]]}, "structure_after_r2SCAN": {"cell_angstrom": [10.5, 10.5, 29.0], "elements": "O Si O O Si O O O Si O O O Si Si O O Si O O Si Si Si O O O O O O O Si Si O O Si O Si Si O Si O O O O O O O Si O O Si O Si O Si O Si O O O Si O O O Si O O Si Si O O O O O O Hf O O Hf O Hf O Hf O O Hf O O O O O O Hf O O Hf Hf O O Hf O Hf O O O O O O Hf Hf Hf O Hf O Hf Hf O Hf O O O O Hf O O O Hf Hf O O Hf O O O Hf O O Hf O O O Hf O O O O O Zr O O Ga O O Zr Zr Zr O O O O Zr O Zr O O O Ga O", "tags": "11101001111001111000000001101101110011010000100011111010011010010000101122212222121121212211212111112211211111222112112211221221122212111222122111111111111111111111111", "positions_angstrom": [[9.862, 6.256, 11.803], [9.18, 9.933, 12.176], [5.984, 6.194, 9.101], [5.727, 4.44, 7.314], [2.845, 8.184, 10.914], [9.86, 3.636, 5.914], [4.069, 10.345, 7.653], [7.745, 7.515, 10.444], [1.438, 4.176, 16.942], [6.898, 3.991, 9.79], [5.998, 7.968, 12.756], [3.89, 1.062, 5.311], [5.192, 7.603, 6.099], [5.844, 1.262, 10.928], [0.754, 4.891, 9.923], [3.263, 5.675, 9.068], [1.673, 6.038, 9.23], [2.062, 2.992, 5.663], [9.553, 6.292, 6.072], [6.739, 4.906, 8.472], [4.602, 10.347, 6.108], [10.162, 10.208, 6.54], [0.714, 2.523, 7.851], [4.682, 3.587, 5.226], [3.867, 2.398, 7.569], [9.857, 0.852, 12.542], [2.209, 1.474, 12.275], [0.279, 1.008, 5.743], [8.944, 2.344, 9.13], [8.456, 8.607, 9.454], [3.622, 2.554, 5.95], [1.658, 7.303, 10.257], [4.872, 1.984, 11.944], [6.139, 9.585, 12.626], [6.201, 0.14, 6.275], [4.479, 6.776, 8.942], [4.829, 6.821, 12.844], [0.644, 1.298, 10.219], [4.22, 1.172, 8.595], [3.135, 1.15, 9.746], [7.399, 4.626, 5.338], [4.439, 8.884, 5.401], [8.222, 4.952, 7.785], [5.248, 6.187, 5.304], [5.629, 1.45, 9.315], [1.017, 6.368, 7.78], [5.783, 4.693, 5.722], [9.318, 7.638, 8.408], [5.517, 5.687, 11.935], [10.433, 4.845, 11.324], [2.245, 9.656, 11.065], [2.052, 0.767, 10.856], [-0.076, 4.657, 16.524], [8.778, 4.847, 6.239], [5.754, 10.148, 11.152], [7.301, 9.563, 6.778], [8.658, 9.953, 5.999], [0.723, 3.964, 12.375], [4.358, 6.428, 14.321], [10.303, 7.266, 7.164], [7.366, 1.842, 11.182], [10.142, 0.188, 8.094], [4.367, 7.405, 7.469], [8.066, 2.964, 10.303], [7.586, 9.566, 8.381], [0.325, 8.695, 6.51], [10.347, 1.604, 8.862], [0.586, 2.57, 6.235], [8.916, 4.095, 11.133], [6.732, 8.081, 6.376], [9.157, 9.627, 10.541], [4.176, 7.969, 9.995], [8.564, 9.673, 21.628], [5.064, 6.95, 21.827], [1.565, 8.424, 23.213], [4.818, 3.206, 14.55], [3.306, 2.029, 23.636], [10.311, 0.588, 22.106], [5.058, 4.421, 21.63], [10.311, 5.837, 22.114], [5.149, 10.264, 13.718], [5.066, 8.424, 23.217], [3.511, 5.588, 20.003], [1.917, 9.433, 14.815], [6.812, 0.586, 22.114], [6.188, 8.391, 16.375], [6.81, 2.026, 23.642], [6.835, 0.394, 20.062], [10.314, 9.72, 23.58], [1.562, 6.95, 21.825], [9.729, 2.876, 19.187], [8.486, 4.324, 19.585], [1.561, 1.7, 21.821], [2.911, 7.342, 16.531], [8.558, 3.173, 23.218], [1.793, 9.565, 19.546], [3.319, 0.415, 20.006], [9.924, 8.784, 13.012], [9.785, 7.031, 13.824], [6.786, 3.126, 19.393], [1.559, 3.172, 23.214], [6.818, 9.72, 23.59], [1.528, 10.55, 17.844], [10.278, 0.99, 16.009], [3.314, 7.28, 23.636], [1.951, 2.088, 14.595], [5.005, 6.187, 17.992], [5.077, 9.965, 19.512], [2.598, 7.579, 14.689], [5.182, 4.587, 19.419], [10.311, 2.025, 23.638], [3.312, 5.837, 22.112], [8.563, 6.951, 21.826], [1.876, 0.551, 15.937], [3.008, 6.781, 18.442], [8.561, 1.703, 21.824], [10.225, 6.445, 18.02], [1.148, 7.801, 18.776], [3.316, 9.722, 23.588], [10.316, 7.278, 23.641], [9.962, 5.756, 19.854], [8.34, 9.576, 19.472], [5.07, 9.671, 21.632], [5.062, 1.699, 21.828], [6.805, 5.684, 19.94], [8.565, 8.424, 23.214], [6.811, 5.836, 22.115], [3.603, 8.561, 19.184], [5.62, 0.559, 17.786], [3.311, 0.586, 22.111], [6.802, 4.468, 23.591], [1.568, 9.671, 21.627], [6.588, 5.483, 16.002], [5.058, 3.174, 23.216], [6.516, 8.526, 19.14], [-0.157, 10.532, 19.826], [6.869, 7.066, 17.687], [8.553, 4.423, 21.633], [6.816, 7.276, 23.642], [1.559, 4.421, 21.631], [-0.124, 1.386, 18.16], [10.304, 4.468, 23.587], [3.307, 4.471, 23.588], [3.865, 0.71, 15.636], [3.386, 7.597, 12.37], [9.23, 3.105, 14.413], [7.514, 5.944, 11.665], [1.576, 5.314, 18.131], [4.786, 3.625, 17.677], [8.641, 1.696, 15.522], [9.231, 6.751, 15.737], [2.656, 4.544, 15.944], [8.43, 4.767, 15.741], [0.379, 2.321, 13.403], [4.682, 4.598, 15.982], [8.832, 7.997, 18.298], [8.453, 0.557, 18.072], [1.412, 2.608, 17.361], [8.338, 5.438, 17.82], [5.716, 10.228, 15.883], [1.107, 6.514, 14.133], [3.92, 1.709, 13.731], [7.863, 2.874, 16.75], [8.072, 5.804, 13.529], [7.684, 9.924, 12.792], [6.991, 1.821, 18.13], [7.293, 0.572, 15.274]]}, "run_times": ["melt and quench of 2 cells with the learned potential PET-MAD, 64 runs (167 atoms): 3,161 to 8,061 s each on 4 vCPUs (AMD EPYC).", "r²SCAN relaxation, 128 runs (167 atoms): 102 to 1,540 s each on 16 vCPUs (AMD EPYC, Intel Xeon).", "HSE06 single point, 4 runs (167 atoms): 429 to 644 s each on 16 vCPUs (AMD EPYC)."]}